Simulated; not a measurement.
{"formula": "Ta4FeCu", "space_group": "P4/mcc", "property": "magnetocrystalline anisotropy and orbital moments", "method": {"name": "r²SCAN with spin–orbit coupling, in the projected form, by second variation, summed by tetrahedra", "program": "dft", "known_error": "On 20 ferromagnetic metals in our tests, given their measured structures and orders, it had the measured easy direction for 16 and the anisotropy constant within a factor of two for 10, but another order can reverse its sign. r²SCAN has no unique form for spins that can tilt. On 60 random magnets with small cells, in the DFT code but with smearing, older PAW data and coarser k-meshes, the spin–orbit part in its multicollinear form, which we trust less, differed from the projected form's by a median of 21%, and had the other sign for 6. In the projected form, second variation came within 10% of self-consistent runs for 56 of the 58 of those that had both."}, "notes": ["With so heavy an element, second variation can be a third off a self-consistent result.", "The anisotropy is for 0 K, and includes the dipolar energy. We haven't tested the orbital moments against measurements.", "The remaining notes are on the crystal's structure and ground state.", "r²SCAN puts the magnetic metals Cr, Fe and Co too low in energy beside many of their compounds, so one that has been made can seem unstable, most of all where that element is among its competing phases.", "r²SCAN can give a metal moments that are too large, or that the real one lacks, and can choose the wrong order."], "values": {"anisotropy_constant_MJ_per_m3": -6.96, "anisotropy_energy_meV_per_magnetic_atom": -4.1, "easy_plane_at_right_angles_to": "c", "direction_is_clear_of_the_k_point_error": true, "orbital_moments_μB": {"spins along c": {"Ta": -0.011, "Fe": 0.083}, "spins along a": {"Ta": 0.004, "Fe": 0.032}}}, "structure": {"cell": {"a": 6.246, "c": 4.869}, "sites": [["Ta", "8m", 0.1534, 0.3362, 0], ["Fe", "2a", 0, 0, 0.25], ["Cu", "2c", 0.5, 0.5, 0.25]], "relaxed_in": "r²SCAN", "starting_structure": "a calculated one from the Alexandria database"}, "ground_state": {"method": "r²SCAN", "program": "dft", "energy_above_hull_meV_per_atom": 39, "magnetic_order": "antiferromagnetic"}, "notes_on_the_results": {"notes": ["In the calculated order, spins are parallel out to 4.87 Å, and opposed in all of the Fe–Fe pairs at 6.25 Å and in all at 6.70 Å. The real crystal's pattern can be another.", "Spin–orbit coupling is added to the collinear state by second variation. In r²SCAN the spin moments within atomic spheres are Ta ±0.05, Fe ±1.57 μB.", "The spins lie in the plane at right angles to c. Along c they cost 4.13 meV per magnetic atom more, so K = −6.96 MJ/m³, to within about 0.23 from the k-points and how they are summed.", "In meV per magnetic atom, the energy along a less that along c is made of −3.89 from spin–orbit coupling in second variation with smearing, −0.27 from removing the smearing and +0.03 from the dipolar fields between the atoms (without a sample's shape). Half the change in each element's spin–orbit energy is Ta −3.43, Fe −0.75, Cu +0.02. That splits what two elements cause together equally between them, and would add up to the first part if second order were exact.", "Orbital moments are means over a site's atoms, projected on orthogonalised (Löwdin) atomic orbitals, in second variation, and positive where parallel to the atom's spin.", "The dipolar part is summed over the spin density of the run without spin–orbit coupling. It leaves out each atom's field on itself, taking an atom to be all the points that lie nearest to it.", "In its projected form, r²SCAN sees the spin density only along the direction that is being tested, so a tilt of the spins away from that direction has no exchange field.", "The finest k-mesh has 864 points. The directions' energies are summed on it by tetrahedra, which have no smearing but converge more slowly with the k-mesh. The density, the spin and orbital moments and the elements' shares have a Gaussian smearing of 0.1 eV. The PAW data and the cutoff, of 561 eV, are the defaults of the DFT code."]}, "run_times": {"this_property": ["r²SCAN single point (24 atoms, 108 k-points, spin-polarised): 64 s on 8 vCPUs (Intel Xeon).", "NumPy and SciPy, dipolar sum over the spin density: 15 s on 8 vCPUs (Intel Xeon).", "r²SCAN single point with force-theorem magnetic anisotropy, continued from the converged state (24 atoms, 108 k-points, 864-point k-mesh for the non-self-consistent bands, spin-polarised): 13 min on 8 vCPUs (Intel Xeon).", "Together these used 1.9 vCPU-hours."]}}